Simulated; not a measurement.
{"formula": "AgGaTe2", "space_group": "I-42d", "property": "relaxed structure and ground state", "method": {"name": "r²SCAN", "program": "VASP 6.6.1", "in_general": "The crystal is relaxed with density functional theory in VASP, a plane-wave PAW code, using r²SCAN, a meta-GGA functional, with spin. DFT starts from a learned potential's guess (PET-MAD or PET-OMat) where that lies near the starting structure, and from the starting structure too where the guess goes far. A few collinear magnetic orders are tried wherever a moment survives, and the relaxation keeps the starting symmetry unless such an order lowers it. All this is at 0 K, for perfectly ordered crystals, without zero-point energy, spin–orbit coupling, a Hubbard U or long-range dispersion forces. VASP gives the energies, forces and stresses, and our own optimiser moves the atoms and the cell, with the stress corrected for the finite cutoff.", "caveats": ["Spin–orbit coupling, which is left out, may narrow this gap. In our tests on 257 tellurides, pooled over methods from PBE and r²SCAN to hybrids and G₀W₀, it took 0.2 eV off the gap in the median, and up to 0.6."]}, "values": {"volume_Å3_per_atom": 30.69, "density_g_per_cm3": 5.85, "formation_energy_eV_per_atom": -0.34, "cohesive_energy_eV_per_atom": 2.9, "band_gap_eV": 0.72, "least_direct_gap_eV": 0.72, "magnetic_order": "none"}, "structure": {"cell": {"a": 6.366, "c": 12.118}, "sites": [["Ag", "4a", 0, 0, 0], ["Ga", "4b", 0, 0, 0.5], ["Te", "8d", 0.2692, 0.25, 0.125]], "relaxed_in": "r²SCAN", "starting_structure": "a measured one from the Crystallography Open Database", "before_relaxation": {"space_group": "I-42d", "cell": {"a": 6.288, "c": 11.94}, "sites": [["Ag", "4a", 0, 0, 0], ["Ga", "4b", 0, 0, 0.5], ["Te", "8d", 0.26, 0.25, 0.125]]}}, "measured": ["Measured at an unlisted temperature: a = 6.288 Å and c = 11.940 Å (Hahn et al., Zeitschrift für anorganische und allgemeine Chemie, 1953; COD 1509354). The relaxed volume is 4.0% larger. In the measured cell, the relaxed fractional coordinates put every atom within 0.06 Å of its measured place."], "notes_on_the_results": {"notes": ["Relaxed AgGaTe₂: space group I-42d, 8 atoms in the primitive cell, 30.69 Å³ per atom, 5.85 g/cm³", "Neighbours: Ag has 4 Te at 2.79 Å [AgTe₄ tetrahedron, angles 107 to 114°]. Ga has 4 Te at 2.64 Å [GaTe₄ tetrahedron]. Te has 2 Ga at 2.64 Å and 2 Ag at 2.79 Å.", "Formation energy: −0.340 eV per atom, from fcc Ag (space group Fm-3m), α-Ga (space group Cmce) and trigonal Te (space group P3_121).", "Magnetism: no moments survive from a start with parallel spins.", "Band gap (r²SCAN): 0.72 eV, direct, at Γ. Spin–orbit coupling, which is left out, may narrow this gap. In our tests on 257 tellurides, pooled over methods from PBE and r²SCAN to hybrids and G₀W₀, it took 0.2 eV off the gap in the median, and up to 0.6."]}, "run_times": {"this_calculation": ["VASP, r²SCAN single point, 3 runs (8 atoms): from 2.6 min (75 k-points) to 3.6 min (128 k-points) on 4 vCPUs (AMD EPYC), summing to 9.2 min.", "The learned potential PET-OMat, finite-difference Hessian to precondition DFT's relaxation (8 atoms): 7 s on 4 vCPUs (Intel Xeon).", "VASP, r²SCAN relaxation (8 atoms, 36 k-points, 3 steps): 6.0 min on 4 vCPUs (AMD EPYC).", "VASP, r²SCAN single point with band energies (8 atoms, 75 k-points, bands at 64 k-points): 7.5 min on 4 vCPUs (AMD EPYC).", "Together these used 91 vCPU-minutes."]}}